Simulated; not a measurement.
{"material": "amorphous Si₉₅H₅ at 2.243 g/cm³", "nominal_atomic_percent": {"H": 5.0, "Si": 95.0}, "how_its_cells_were_made": "Learned potentials (NEPs) cooled 6 melts of about 104 atoms (starting temperature 2100 to 2300 K) at 4.7 to 300 K/ps, at the stated density. Of several coolings of each, the amorphous one of lowest energy was annealed by the learned potential PET-MAD. The amorphous ones were 2 from NEP89 and 4 from the NEP fitted to PBEsol. VASP, in r²SCAN+rVV10 without spin, then relaxed each glass's atoms at 0 K. Springs hindered gas molecules from forming while it was hot. The density is an input. So fast a quench leaves far more dangling bonds than a real film has, and the composition may really crystallise or unmix.", "cell": "Number 6 of 6. One cell's values scatter about the glass's.", "atoms_in_the_cell": {"H": 6, "Si": 100}, "structure": {"method": "A learned potential's quench, last relaxed in r²SCAN+rVV10 by our DFT code.", "cubic_cell_side_angstrom": 12.773, "positions_angstrom": {"H": [[12.25, 7.2, 3.64], [11.52, 5.14, 2.67], [5.49, 12.61, 11.86], [8.27, 10.05, 5.84], [4.12, 7.5, 3.11], [3.11, 8.65, 8.35]], "Si": [[8.96, 10.54, 11.06], [3.14, 11.31, 1.49], [10.36, 2.84, 3.66], [1.71, 11.68, 12.38], [7.91, 11.44, 9.12], [8.18, 2.55, 6.0], [6.57, 2.37, 3.27], [4.31, 4.6, 5.36], [1.31, 4.76, 0.2], [12.25, 11.39, 2.45], [1.27, 1.15, 11.54], [11.77, 8.41, 12.43], [12.56, 5.74, 3.56], [9.63, 6.09, 5.8], [1.03, 1.9, 2.39], [4.12, 9.11, 5.45], [1.55, 12.41, 2.84], [2.13, 7.86, 5.45], [0.28, 10.08, 0.71], [3.43, 2.24, 11.08], [5.39, 12.71, 5.67], [9.06, 1.0, 4.51], [6.3, 6.67, 1.9], [5.03, 0.57, 10.62], [7.34, 12.67, 0.85], [6.04, 5.5, 11.27], [0.11, 1.83, 7.81], [4.38, 8.96, 11.77], [10.19, 8.96, 8.33], [10.42, 12.64, 1.58], [4.11, 11.58, 9.42], [1.86, 8.89, 9.16], [2.86, 3.32, 2.31], [3.4, 1.18, 5.37], [4.33, 2.75, 3.94], [2.74, 5.38, 8.6], [12.04, 3.97, 7.43], [3.39, 3.15, 8.9], [9.39, 5.01, 3.67], [2.43, 1.52, 7.53], [1.73, 12.38, 5.15], [3.49, 3.84, 0.11], [5.54, 11.25, 1.71], [0.24, 2.67, 0.31], [5.16, 3.46, 7.34], [11.3, 7.45, 6.91], [7.47, 3.66, 11.93], [9.78, 3.99, 6.94], [9.41, 9.67, 3.13], [8.51, 12.01, 2.88], [9.77, 2.14, 1.55], [4.68, 5.84, 0.36], [7.29, 7.46, 10.84], [2.35, 5.59, 6.23], [5.41, 8.31, 9.82], [10.81, 3.1, 12.53], [9.95, 5.86, 10.04], [9.42, 5.01, 12.28], [8.01, 8.95, 12.47], [1.11, 6.72, 9.64], [0.05, 9.03, 5.91], [7.63, 6.73, 6.9], [12.48, 0.68, 5.82], [12.6, 2.48, 4.3], [0.36, 4.5, 5.45], [10.51, 12.17, 5.67], [2.62, 7.5, 3.18], [7.38, 4.19, 4.42], [2.48, 11.87, 7.5], [6.93, 0.82, 9.28], [5.97, 9.05, 0.86], [11.85, 11.39, 9.22], [7.38, 2.24, 1.11], [6.42, 1.51, 7.1], [4.91, 6.11, 9.26], [2.77, 10.32, 10.81], [6.64, 5.04, 8.09], [6.38, 11.38, 3.94], [10.29, 1.42, 10.99], [8.77, 6.15, 1.59], [8.58, 7.45, 8.95], [2.25, 9.12, 1.58], [8.68, 4.27, 8.94], [11.34, 10.33, 4.36], [7.57, 9.47, 4.63], [9.36, 12.41, 12.29], [8.36, 2.37, 10.16], [12.34, 0.82, 9.88], [0.83, 6.78, 11.93], [5.91, 10.25, 8.65], [5.89, 5.97, 4.22], [11.02, 9.57, 10.45], [2.95, 7.5, 0.0], [9.74, 8.28, 1.15], [4.56, 10.88, 6.85], [1.78, 5.42, 2.42], [11.92, 5.96, 8.68], [0.68, 10.38, 7.82], [6.14, 7.87, 5.52], [9.91, 11.26, 7.82]]}}, "density": {"method": "It's an input.", "g_per_cm3": 2.24}, "pressure": {"method": "The static pressure at that density, in r²SCAN+rVV10 by our DFT code.", "known_error": "It was within 1.5 GPa of VASP's in 19 films. It depends on the quench, and isn't a prediction of a deposited film's stress.", "gpa": -0.1}, "thermal_conductivity": {"method": "Calculated by the harmonic theory of Allen and Feldman, in r²SCAN+rVV10 without spin, by our plane-wave PAW DFT code. That relaxed the cell's atoms again at its volume, to 0.003 eV/Å, and found its force constants by perturbation theory, at 500 eV and the k-point (¼, ¼, ¼). They were interpolated to 4×4×4 wavevectors. The long-ranged forces of the Born charges are left out in this cell, where the filled and empty levels at that k-point, which may be a defect's, lie within 0.5 eV, and the levels there are smeared by 0.05 eV. A mode's diffusivity sums its couplings to the others by the heat flux, and we gave that sum's delta function a Gaussian's standard deviation of 1.1 meV, which is four spacings of the lower half of the modes. The modes have Bose–Einstein statistics, and the structure is frozen at every temperature. Anharmonicity, the long free paths of sound waves, any electrons' heat and a film's interfaces are left out.", "known_error": "It failed its check, and can read far too low. For 17 films of silicon nitride, silicon and carbon at room temperature, it gave a median 0.7 of the measured value, and 0.4 to 1.0 for eight in ten. It told them apart no better than one constant does. Hydrogenated silicon came out at a third of the measured value, and a bulk diamond-like carbon at under a tenth. Three carbon films read 0.8 to 1.5 at room temperature, and 0.4 to 0.9 at 100 K.", "cautions": ["Some of these results are doubtful; see the notes after them."], "at_300_k_w_per_m_k": 0.751, "along_x_y_and_z_at_300_k_w_per_m_k": [0.741, 0.759, 0.754], "by_temperature_w_per_m_k": {"100 K": 0.456, "150 K": 0.596, "200 K": 0.676, "250 K": 0.722, "300 K": 0.751, "400 K": 0.783, "500 K": 0.799, "600 K": 0.807}, "notes_on_the_results": {"cautions": ["In this cell, some interpolated modes away from Γ are imaginary, and are left out.", "In this cell, halving or doubling the Gaussian changes the value at 300 K by 14%.", "In this cell, halving or doubling the Gaussian changes the value at 100 K by 20%."]}}, "run_times": ["r²SCAN+rVV10 relaxation, perturbation theory and Allen–Feldman sums in our DFT code (106 atoms): 1,800 s on 16 vCPUs (Intel Xeon)."]}